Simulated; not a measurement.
{"formula": "AlN", "space_group": "P6_3mc", "property": "point defect", "of": {"defect": "Si on Al's site", "site": ["Al", "2a", 0, 0, 0]}, "method": {"name": "r²SCAN supercell at one k-point, searched from several starting structures in PBEsol, corrected for its size, and set against HSE06's band edges", "program": "VASP 6.6.1, with our DFT code for the band edges and the permittivity, and pydefect 0.10.1 for the correction", "known_error": "Twenty donors' levels were 0.15 eV from measured ones on average, but the seven deeper than 0.1 eV were 0.4 off and the worst 1.4; formation energies were 0.5 eV off for Schottky and Frenkel pairs, nearly all in halides, and a like calculation of neutral oxygen vacancies was 0.8 eV off."}, "notes": ["Charges from +1 to −1 were calculated, in a supercell of 96 atoms whose images lie 10.0 Å apart. There, at one mean-value k-point, away from Γ, VASP relaxed twelve defect structures with PBEsol, and then, with r²SCAN, the best at each charge that the defect held. A relaxation stops, often at its first step in the second functional, once it is predicted to gain under 4 meV more in the first or 8 meV in the second, and that gain is counted. One that runs out of steps may have up to 50 meV left. The size correction (after Kumagai and Oba) uses a static permittivity of 7.9 to 8.5 by axis. Of two sites it is on the one that is lowest at a charge of +1, by 0.01 eV in PBEsol. Its other charges were started only there, and on another site its levels may differ.", "Aligned by the mean electrostatic potential, HSE06's valence-band top lies 0.67 eV below r²SCAN's, and its conduction-band bottom 0.02 eV below r²SCAN's, whose gap is 4.66 eV with the supercell's settings. Unless it is said below, a deep level stays put while those edges move, so its depth changes by that edge's shift.", "The remaining notes are on the crystal's structure and ground state.", "A crystal with this formula and space group has been made, but this one began from another, predicted structure, and needn't have the same arrangement of atoms.", "The gap in r²SCAN is typically 20 to 30% too narrow, by our tests."], "caution": "Some of these results are doubtful; see the notes after them.", "values": {"host_band_gap_eV": 5.31, "stable_charges": [1, 0], "further_charges_may_be_stable": true, "transition_levels": [{"charges": "+1/0", "above_valence_band_eV": null, "below_conduction_band_eV": null}], "formation_energy_with_fermi_level_at_valence_band_top_eV": {"+1": -3.17, "0": null}, "formation_energy_with_fermi_level_in_mid_gap_eV": -0.52, "growth_for_these_energies": {"favours_the_defect": "most", "chemical_potentials_from_elements_at_0_K_eV": {"Si": 0.0, "Al": -0.99}, "in_equilibrium_with": ["elemental Si", "solid Si₃N₄ from the Materials Project"]}}, "structure": {"cell": {"a": 3.097, "c": 10.034}, "sites": [["Al", "2a", 0, 0, 0], ["Al", "2b", "1/3", "2/3", 0.2489], ["N", "2a", 0, 0, 0.3105], ["N", "2b", "1/3", "2/3", 0.0605]], "relaxed_in": "r²SCAN", "starting_structure": "a calculated one from the Open Quantum Materials Database"}, "ground_state": {"method": "r²SCAN", "program": "our DFT code", "energy_above_hull_meV_per_atom": 13, "magnetic_order": "none"}, "notes_on_the_results": {"notes": ["The level (+1/0) isn't settled: at a charge of 0, the search for a trapped electron found only one that has at most a quarter of its orbital on any one atom, and whose depth this method can't give. Whatever that state's energy, the charges +1 and −1 cross 5.23 eV above the valence-band top and 0.08 eV below the conduction-band bottom, so the donor level is at least that deep.", "At a charge of +1, it has 4 N at 1.78 Å, where Al had 4 N at 1.89 Å. At a charge of −1, it has 4 N at 1.82 to 2.09 Å, where Al had 4 N at 1.89 Å, and lies 0.4 Å off the site.", "These further numbers aren't settled. At a charge of 0 the search for a trapped electron found one that is bound by 0.50 eV, but only 12% of it lies on its leading atom. The distortion that traps the electron costs 1.55 eV, so that its light would peak at 3.25 eV.", "Whether a charge more negative than 0 is stable isn't known, since that turns on an energy that this method can't give.", "These numbers aren't settled, and are only for information. With the Fermi level at the valence-band top, the formation energy came out at 2.04 eV or less at a charge of 0 and 7.29 eV at −1. A bound isn't a run's energy, but that of the next charge with a weakly bound carrier added.", "N₂ is taken as no richer than at 1000 K and 1 bar, and all else is at 0 K. With the Fermi level less than 3.17 eV above the valence-band top its energy is below zero, so it would form until it had pushed the Fermi level back.", "Only the nearest neighbours are listed, so longer bonds may be left out. HSE06 often makes so wide a gap too narrow, by a few tenths of an eV or, in the widest, by over 2 eV, so levels may lie further from one edge or both than is given, and one just inside the true gap may be missed. The edges' error also passes into the formation energies of charged states, and of those with a shallow or localised carrier.", "The remaining notes are on the crystal's structure and ground state.", "The crystal lies 13 meV per atom above another structure of this formula, a measured one (COD 9008860) in space group P6_3mc too but with its atoms arranged differently."]}, "run_times": {"this_property": ["Our DFT code, r²SCAN single point (8 atoms, 192 k-points): 7 s on 4 vCPUs (AMD EPYC).", "Our DFT code, HSE06 single point (8 atoms, 72 k-points): 8 s on 16 vCPUs (AMD EPYC).", "Our DFT code, r²SCAN single point with band energies (8 atoms, 300 k-points, bands at 4 k-points): 7 s on 4 vCPUs (AMD EPYC).", "Our DFT code, r²SCAN DFPT Γ-point phonons, permittivity and Born charges with their ground state (8 atoms, 192 k-points, further k-points of its own for the field's response): 11 s on 16 vCPUs (AMD EPYC).", "pydefect, finite-size charge corrections, 17 runs: 2 to 4 s each on 4 vCPUs (AMD EPYC), summing to 40 s.", "Its runs, timed or not, include those on the perfect crystal, and any on an element, but not those behind its hull of competing phases."]}}